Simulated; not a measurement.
{"formula": "LiGeSbF6", "space_group": "P3", "property": "spin–orbit splittings at the band edges", "method": {"name": "r²SCAN with spin–orbit coupling", "program": "dft", "known_error": "In our tests on 11 semiconductors with no atom heavier than tellurium, r²SCAN's split-off energies were typically 5% under the measured ones (in Carrier and Wei, arXiv:cond-mat/0403409), while its gaps are usually too narrow, and its spin splittings have had only one test against measurement (Sakano et al., arXiv:1205.3005)."}, "notes": ["The bands, and so the gap, were made self-consistent with spin–orbit coupling, with no atom moved.", "Coordinates of k are in the reciprocal axes of the conventional cell.", "The remaining notes are on the crystal's structure and ground state.", "The gap of a halide in r²SCAN+rVV10 is typically 25 to 35% too narrow, by our tests.", "With spin–orbit coupling a gap in r²SCAN+rVV10 is usually too narrow, so it needn't be nearer the real one than the gap without."], "structure": {"cell": {"a": 5.598, "c": 4.537}, "sites": [["Li", "1a", 0, 0, 0], ["Ge", "1b", "1/3", "2/3", 0.4847], ["Sb", "1c", "2/3", "1/3", 0.0482], ["F", "3d", 0.1313, 0.3593, 0.233], ["F", "3d", 0.3536, 0.2086, 0.7788]], "relaxed_in": "r²SCAN+rVV10", "starting_structure": "a calculated one from the Alexandria database"}, "values": {"r²SCAN_gap_without_the_coupling_eV": 4.57, "r²SCAN_gap_with_the_coupling_eV": 4.41, "valence_top_at": "near k = (0.67, −0.33, 0.37)", "conduction_bottom_at": "near k = (0.33, 0.33, 0.02)", "valence_spin_splitting_meV": 1, "conduction_spin_splitting_meV": 280}, "ground_state": {"method": "r²SCAN+rVV10", "program": "dft", "energy_above_hull_meV_per_atom": 61, "magnetic_order": "none"}, "notes_on_the_results": {"notes": ["Without the coupling, neither edge is a threefold level that lies clear of the other bands, so no split-off energy is given.", "Spins at the valence edge: the band's two branches lie within 1 meV of each other. The edge is a valley away from the k-points at which time reversal makes them meet, so it has no linear coefficient.", "Spins at the conduction edge: the band's two branches lie 278 meV apart, with their spins along [0 0 1]. The edge is a valley away from the k-points at which time reversal makes them meet, so it has no linear coefficient. Of such points the band comes nearest to the edge at M, 117 meV higher, near which its branches part by 2αk, with α of 0.42 eV Å roughly along [0 3 1], 0.09 roughly along [3 2 −3], and next to nothing at right angles to both."]}, "run_times": {"this_property": ["r²SCAN single point, 2 runs (9 atoms): 9 s (80 k-points) and 11 s (324 k-points) on 4 vCPUs.", "r²SCAN single point with band energies, 3 runs (9 atoms, 80 k-points): from 12 s (bands at 42 k-points) to 18 s (bands at 74 k-points) on 4 vCPUs, summing to 44 s.", "r²SCAN+SOC single point with band energies (9 atoms, 80 k-points, with a search for the band edges over many further k-points): 7 s on 16 vCPUs (AMD EPYC).", "Together these used 6.1 vCPU-minutes."]}}